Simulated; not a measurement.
{"formula": "Sr2CaV2O8", "space_group": "R-3m", "property": "Seebeck coefficient against doping and temperature", "of": {"carriers": "electrons"}, "method": {"name": "Boltzmann equation at a constant relaxation time, on HSE06's bands with spin–orbit coupling, as our own script fitted them to its levels and r²SCAN's", "program": "The DFT code and BoltzTraP2 26.3.1", "known_error": "In our only tests with gaps over 1 eV in r²SCAN, on three oxides and TiCoSb, whose gaps reach 2.2 eV, it fell short of all 14 measured coefficients, typically by a third."}, "notes": ["BoltzTraP2 interpolated the bands from 123 k-points that symmetry leaves distinct, and misses further points near the edges by about 2 meV.", "Each mass is that of one parabolic band with as many electrons and the same conductivity or Seebeck coefficient.", "The values without an axis are for grains of all orientations side by side.", "While one sign of carrier conducts, the coefficient depends on how the relaxation time changes with energy, and not on its length. The second set of values has scattering in proportion to the density of states, which in doped crystals missed measurements by more, nearly always falling short, and sometimes had the wrong sign.", "Doping only moves the Fermi level in the static crystal's bands, which is crude at 10²¹ per cm³. Phonon drag and polarons are left out, and whether the crystal can be so doped or so heated isn't calculated.", "The remaining notes are on the crystal's structure and ground state.", "In our tests on thirteen oxides of pentavalent V, the gap in r²SCAN was from 13% narrower than the measured one to 30% wider, and more often wider."], "caution": "Some of these results are doubtful; see the notes after them.", "structure": {"cell": {"a": 5.592, "c": 19.776}, "sites": [["Sr", "6c", 0, 0, 0.1997], ["Ca", "3a", 0, 0, 0], ["V", "6c", 0, 0, 0.4033], ["O", "6c", 0, 0, 0.3187], ["O", "18h", 0.1657, 0.8343, 0.0982]], "relaxed_in": "r²SCAN", "starting_structure": "a calculated one from the Open Quantum Materials Database"}, "values": {"net_doping_per_cm3": [1e+18, 1e+19, 1e+20, 1e+21], "seebeck_coefficient_microvolt_per_K": {"300 K": [-675, -477, -282, -109], "600 K": [-752, -554, -356, -163], "900 K": [-794, -596, -397, -201]}, "seebeck_coefficient_with_scattering_by_density_of_states_microvolt_per_K": {"300 K": [-618, -420, -227, -63], "600 K": [-700, -502, -304, -113], "900 K": [-746, -548, -350, -154]}, "seebeck_coefficient_by_axis_microvolt_per_K": {"a": {"300 K": [-675, -477, -282, -108], "600 K": [-752, -553, -356, -163], "900 K": [-796, -597, -399, -204]}, "c": {"300 K": [-675, -477, -282, -111], "600 K": [-753, -555, -357, -164], "900 K": [-791, -592, -394, -196]}}, "conductivity_over_relaxation_time_1e18_per_ohm_m_s": {"300 K": [0.013, 0.13, 1.3, 12], "600 K": [0.0098, 0.098, 0.96, 8.5], "900 K": [0.0068, 0.068, 0.67, 6.0]}, "conductivity_over_relaxation_time_by_axis_1e18_per_ohm_m_s": {"a": {"300 K": [0.013, 0.13, 1.3, 11], "600 K": [0.0096, 0.095, 0.94, 8.3], "900 K": [0.0066, 0.066, 0.66, 5.9]}, "c": {"300 K": [0.014, 0.14, 1.3, 12], "600 K": [0.01, 0.1, 1.0, 8.9], "900 K": [0.007, 0.07, 0.7, 6.2]}}, "fermi_level_above_the_conduction_band_bottom_eV": {"300 K": [-0.14, -0.08, -0.02, 0.07], "600 K": [-0.34, -0.22, -0.1, 0.04], "900 K": [-0.57, -0.39, -0.21, -0.02]}, "conductivity_mass_in_electron_masses": {"300 K": [2.1, 2.2, 2.2, 2.4], "600 K": [2.9, 2.9, 2.9, 3.3], "900 K": [4.2, 4.2, 4.2, 4.7]}, "seebeck_mass_in_electron_masses": {"300 K": [4.1, 4.1, 4.1, 4.0], "600 K": [3.7, 3.7, 3.7, 3.5], "900 K": [3.4, 3.4, 3.4, 3.2]}, "highest_power_factor_over_relaxation_time_1e10_W_per_m_K2_s": {"300 K": 15, "600 K": 23, "900 K": 24}, "doping_at_that_power_factor_per_cm3": {"300 K": 5e+20, "600 K": 8e+20, "900 K": 1e+21}, "seebeck_coefficient_at_that_power_factor_microvolt_per_K": {"300 K": -153, "600 K": -182, "900 K": -201}, "gap_of_these_bands_eV": 5.24}, "ground_state": {"method": "r²SCAN", "program": "dft", "energy_above_hull_meV_per_atom": 18, "magnetic_order": "none"}, "notes_on_the_results": {"notes": ["The bands are r²SCAN's, corrected by a fit to HSE06's own levels at 36 k-points. Near the edges the fit misses a point that is left out of it by about 4 meV, on average.", "The bands have a gap of 5.24 eV, against a gap of 4.07 eV in r²SCAN with spin–orbit coupling.", "Within 0.3 eV of their bottom, the conduction bands have minima at the zone-boundary point k = (0.5, 0, 0.5) (3 valleys) and at the zone-boundary point k = (0, 0, 1.5) (one valley, 0.23 eV higher). Here k is in the reciprocal axes of the conventional cell. Valleys with a barrier of under 15 meV between them count as one.", "The highest power factor is sought among the dopings of 10¹⁷ to 10²¹ per cm³ that give the coefficient the carriers' own sign, and leave the Fermi level within 0.5 eV of the gap. At 900 K it is still rising at one of those limits."]}, "run_times": {"this_property": ["r²SCAN+SOC single point with band energies, 4 runs (13 atoms, 4×4×4 k-mesh): from 6 s (bands at 5 k-points) to 29 s (bands at 109 k-points) on 16 vCPUs, summing to 54 s.", "Gaussian-process model of a hybrid's correction to the bands, 3 runs: 1 to 2 s each on 4 vCPUs (Intel Xeon), summing to 5 s.", "HSE06+SOC single point with band energies, 2 runs (13 atoms, 25 k-points, light settings): 68 s (bands at 18 k-points) and 69 s (bands at 13 k-points) on 16 vCPUs.", "BoltzTraP2, band interpolation and Boltzmann transport (13 atoms, 12 bands, 123 irreducible k-points): 6 s on 4 vCPUs (Intel Xeon).", "BoltzTraP2, band interpolation and search for valleys (13 atoms, 12 bands, 123 irreducible k-points): 3 s on 4 vCPUs (Intel Xeon).", "Together these used 52 vCPU-minutes."]}}